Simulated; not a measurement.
{"formula": "Rb3Sc3CrSe8", "space_group": "R-3m", "property": "relaxed structure and formation energy", "method": {"name": "r²SCAN+rVV10", "program": "dft"}, "notes": ["A learned potential took the relaxation's first steps, and DFT finished it. No distortion of lower symmetry was looked for, except any that an order of spins or orbitals brings, so the crystal may be unstable against one.", "The hull is built from a list of measured and predicted phases of these elements, in the same method. Most of those were relaxed by a learned potential and then loosely by DFT, which in a few left the potential's cell as it was.", "In our tests the cohesive energies of 22 transition metals missed by 0.4 eV per atom on average, and a compound carries its elements' errors in proportion.", "The states at the Fermi level are averaged over about 0.1 eV.", "A label such as Se1 counts that element's sites, in the structure's order.", "Our list of phases has no other structure of this formula, so none was compared.", "Without a U, r²SCAN+rVV10 can turn an insulating sulfide or selenide with moments into a metal, as r²SCAN did GaV₄S₈ in our tests, though most such metals had no gap in HSE06 either.", "r²SCAN+rVV10 can give a metal moments that are too large, or that the real one lacks, and can choose the wrong order."], "caution": "Some of these results are doubtful; see the notes after them.", "values": {"formation_energy_eV_per_atom": -1.586, "energy_above_hull_meV_per_atom": 56, "cohesive_energy_eV_per_atom": 4.29, "band_gap_eV": 0.0, "states_at_fermi_level_per_eV_per_atom": 0.24, "unenhanced_sommerfeld_coefficient_mJ_per_K2_per_mol_of_atoms": 0.57, "density_g_per_cm3": 4.3, "volume_Å3_per_atom": 27.65, "magnetic_order": "ferromagnetic", "kind_of_order_is_decided_in_this_method": false, "net_moment_μB_per_formula_unit": 2.66, "dimensions_of_bonding": 3, "is_polar": false, "nearest_neighbours_Å": {"Cr–Se": 2.6, "Sc–Se": 2.7, "Rb–Se": 3.36}, "neighbours": {"Rb": "6 Se (2 at 3.36 and 4 at 3.38 Å)", "Sc": "6 Se at 2.70 Å [ScSe₆ octahedron, angles 85 to 95°]", "Cr": "6 Se at 2.60 Å [CrSe₆ octahedron]", "Se1": "3 Sc at 2.70 Å and 3 Rb at 3.36 Å", "Se2": "1 Cr at 2.60 Å, 2 Sc at 2.70 Å and 2 Rb at 3.38 Å"}, "shortest_distances_of_other_pairs_Å": {"Rb–Rb": 3.84, "Sc–Sc": 3.84, "Sc–Cr": 3.84}, "lowest_mixture_of_other_formulas": [{"formula": "RbScSe2", "space_group": "R-3m", "share_of_atoms": 0.62, "formation_energy_eV_per_atom": -1.867, "structure_is_by_analogy": true}, {"formula": "RbCr5Se8", "space_group": "C2/m", "share_of_atoms": 0.187, "formation_energy_eV_per_atom": -0.96, "structure_is_from": "the Materials Project"}, {"formula": "RbSc3Se5", "space_group": "C2/m", "share_of_atoms": 0.135, "formation_energy_eV_per_atom": -1.951, "structure_is_by_analogy": true}, {"formula": "Rb2Se5", "space_group": "P2_12_12_1", "share_of_atoms": 0.058, "formation_energy_eV_per_atom": -0.71, "structure_is_from": "the Materials Project"}], "energy_above_that_mixture_meV_per_atom": 56}, "structure": {"cell": {"a": 7.684, "c": 24.33}, "sites": [["Rb", "9d", 0.5, 0, 0.5], ["Sc", "9e", 0.5, 0, 0], ["Cr", "3a", 0, 0, 0], ["Se", "6c", 0, 0, 0.2703], ["Se", "18h", 0.1606, 0.8394, 0.0607]], "relaxed_in": "r²SCAN+rVV10", "before_relaxation": {"source": "a calculated one from the Alexandria database", "space_group": "R-3m", "cell": {"a": 7.763, "c": 24.622}, "sites": [["Rb", "9d", 0.5, 0, 0.5], ["Sc", "9e", 0.5, 0, 0], ["Cr", "3a", 0, 0, 0], ["Se", "6c", 0, 0, 0.2706], ["Se", "18h", 0.1595, 0.8405, 0.0598]]}}, "notes_on_the_results": {"notes": ["Through its 6 Se, Sc shares edges with 4 Sc and 2 Cr. Through its 6 Se, Cr shares edges with 6 Sc. That count leaves out Rb.", "The formation energy is relative to bcc Rb, hcp Sc (ferromagnetic in r²SCAN+rVV10, unlike the real metal; the moments lower that metal by about 40 meV per Sc atom), antiferromagnetic bcc Cr and trigonal Se.", "The magnetic order is undecided, since the lowest states are too close to rank with confidence.", "Its Fermi level lies about 0.4 eV below a gap of about 1.2 eV, with 1 hole between them for every 15 atoms."], "on_the_method": {"known_error": "On compounds with a large volume per atom in our tests, it missed measured formation enthalpies by 0.06 eV per atom and volumes by 1.7% on average. Its competing phases and elements may have used any of our builds. Put on one zero, their energies agreed within 0.13 meV per atom in nine of ten, but about one magnetic run in fifty ended in another state."}}, "run_times": {"relaxation_and_ground_state": ["The learned potential PET-OMat, first guess at the structure, which DFT may not use (15 atoms): 11 s on 4 vCPUs (AMD EPYC).", "r²SCAN+rVV10 single point, 2 runs (15 atoms): 11 s (25 k-points, spin-polarised) and 11 s (100 k-points, light settings) on 4 vCPUs (AMD EPYC).", "r²SCAN+rVV10 single point, 11 runs (spin-polarised): from 4 s (15 atoms, 4×4×4 k-mesh, light settings) to 21 s (30 atoms, 64 k-points, light settings) on 16 vCPUs (AMD EPYC), summing to 2.1 min.", "r²SCAN+rVV10 relaxation (15 atoms, 108 k-points, spin-polarised, 4 steps): 9 s on 16 vCPUs (AMD EPYC).", "r²SCAN+rVV10 single point with band energies (15 atoms, 242 k-points, bands at 90 k-points, spin-polarised): 23 s on 16 vCPUs (AMD EPYC).", "Together these used 45 vCPU-minutes."]}}